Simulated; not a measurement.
{"formula": "C12H10CuN2O6", "space_group": "Cc", "property": "electric field gradients and quadrupole couplings", "method": {"name": "r²SCAN+rVV10", "program": "dft", "known_error": "In our tests on 74 crystals, none a known magnet or with a U, 83 quadrupole couplings lay typically 10% from the measured ones, but small ones can be far off, and in four salts with nearly degenerate d orbitals Fe's Mössbauer splittings were mostly 1.6 to 3 times too large."}, "notes": ["The gradients are for atoms at rest. Vzz is the tensor's principal value of largest size. A coupling is the size of eQVzz/h, for the isotope's tabulated quadrupole moment Q (Stone, IAEA, INDC(NDS)-0833, 2021). A site's number counts its element's sites in the structure's order.", "The gradients are those of the magnetic state, whose order, uneven filling of the orbitals or slight distortion can give a site a gradient or an asymmetry that the structure's symmetry forbids. Where it makes a site's atoms differ, the largest is given. An NQR line leaves out the hyperfine field of that order, which would split it.", "Our tests had no ²H, and no ¹⁴N in a molecule. Where water or a CH₃, NH₃ or NH₄ group turns, a measured coupling is an average, and can be far smaller.", "The remaining notes are on the crystal's structure and ground state.", "r²SCAN binds monovalent Cu in oxides too weakly against divalent Cu and the metal, by about 0.1 eV for each Cu atom in our test against measurement. So it makes Cu₂O unstable against CuO and Cu, though the real one is stable.", "Without a U, the gap in r²SCAN+rVV10 of a compound with moments on an open d shell can be several times too narrow.", "r²SCAN+rVV10 can choose the wrong magnetic order, or give one to a crystal that really has none."], "caution": "Some of these results are doubtful; see the notes after them.", "structure": {"cell": {"a": 11.277, "b": 8.283, "c": 12.259, "beta": 94.66}, "sites": [["N", "4a", 0, 0.0162, 0], ["N", "4a", 0.0096, 0.0227, 0.3213], ["H", "4a", 0.0412, 0.318, 0.0558], ["H", "4a", 0.1274, 0.4147, 0.5437], ["H", "4a", 0.1358, 0.2092, 0.7311], ["H", "4a", 0.2088, 0.1743, 0.2424], ["H", "4a", 0.1924, 0.1522, 0.4954], ["H", "4a", 0.2198, 0.4844, 0.7182], ["H", "4a", 0.2397, 0.1197, 0.1237], ["H", "4a", 0.3372, 0.134, 0.4476], ["H", "4a", 0.3048, 0.2991, 0.5314], ["H", "4a", 0.3549, 0.1078, 0.9115], ["Cu", "4a", 0.0147, 0.0283, 0.1616], ["C", "4a", 0.0336, 0.0807, 0.9053], ["C", "4a", 0.0814, 0.3509, 0.9818], ["C", "4a", 0.0827, 0.2417, 0.895], ["C", "4a", 0.1304, 0.4964, 0.4752], ["C", "4a", 0.1309, 0.2927, 0.7988], ["C", "4a", 0.181, 0.4497, 0.3801], ["C", "4a", 0.1787, 0.4454, 0.7907], ["C", "4a", 0.2685, 0.2177, 0.4675], ["C", "4a", 0.3938, 0.2808, 0.0571], ["C", "4a", 0.4151, 0.2152, 0.789], ["C", "4a", 0.4507, 0.3698, 0.973], ["C", "4a", 0.4574, 0.3449, 0.8626], ["O", "4a", 0.1795, 0.1132, 0.178], ["O", "4a", 0.2359, 0.3053, 0.3689], ["O", "4a", 0.341, 0.1497, 0.0337], ["O", "4a", 0.3645, 0.0897, 0.8305], ["O", "4a", 0.3992, 0.3466, 0.151], ["O", "4a", 0.4266, 0.227, 0.6902]], "relaxed_in": "r²SCAN+rVV10", "starting_structure": "a measured one from the Crystallography Open Database"}, "values": {"sites": {"N1": {"Vzz_1e21_V_per_m2": 3.81, "asymmetry": 0.92, "isotope": "14N", "quadrupole_coupling_size_MHz": 1.88, "highest_NQR_line_MHz": 1.84}, "N2": {"Vzz_1e21_V_per_m2": 3.83, "asymmetry": 0.94, "isotope": "14N", "quadrupole_coupling_size_MHz": 1.89, "highest_NQR_line_MHz": 1.86}, "H1": {"Vzz_1e21_V_per_m2": 2.8, "asymmetry": 0.07, "isotope": "2H", "quadrupole_coupling_size_MHz": 0.193, "highest_NQR_line_MHz": 0.149}, "H2": {"Vzz_1e21_V_per_m2": 2.94, "asymmetry": 0.08, "isotope": "2H", "quadrupole_coupling_size_MHz": 0.203, "highest_NQR_line_MHz": 0.156}, "H3": {"Vzz_1e21_V_per_m2": 2.88, "asymmetry": 0.08, "isotope": "2H", "quadrupole_coupling_size_MHz": 0.199, "highest_NQR_line_MHz": 0.153}, "H4": {"Vzz_1e21_V_per_m2": 3.76, "asymmetry": 0.13, "isotope": "2H", "quadrupole_coupling_size_MHz": 0.26, "highest_NQR_line_MHz": 0.203}, "H5": {"Vzz_1e21_V_per_m2": 2.73, "asymmetry": 0.08, "isotope": "2H", "quadrupole_coupling_size_MHz": 0.189, "highest_NQR_line_MHz": 0.145}, "H6": {"Vzz_1e21_V_per_m2": 2.84, "asymmetry": 0.07, "isotope": "2H", "quadrupole_coupling_size_MHz": 0.196, "highest_NQR_line_MHz": 0.151}, "H7": {"Vzz_1e21_V_per_m2": 3.0, "asymmetry": 0.18, "isotope": "2H", "quadrupole_coupling_size_MHz": 0.207, "highest_NQR_line_MHz": 0.165}, "H8": {"Vzz_1e21_V_per_m2": 2.84, "asymmetry": 0.07, "isotope": "2H", "quadrupole_coupling_size_MHz": 0.197, "highest_NQR_line_MHz": 0.151}, "H9": {"Vzz_1e21_V_per_m2": 2.72, "asymmetry": 0.07, "isotope": "2H", "quadrupole_coupling_size_MHz": 0.188, "highest_NQR_line_MHz": 0.145}, "H10": {"Vzz_1e21_V_per_m2": 2.08, "asymmetry": 0.25, "isotope": "2H", "quadrupole_coupling_size_MHz": 0.144, "highest_NQR_line_MHz": 0.117}, "Cu": {"Vzz_1e21_V_per_m2": -12.8, "asymmetry": 0.39, "Vzz_axis": "at 86° to its shortest bond (to N)", "isotope": "63Cu", "quadrupole_coupling_size_MHz": 67.9, "highest_NQR_line_MHz": 34.8}, "C1": {"Vzz_1e21_V_per_m2": -1.92, "asymmetry": 0.24}, "C2": {"Vzz_1e21_V_per_m2": 3.32, "asymmetry": 0.17}, "C3": {"Vzz_1e21_V_per_m2": -1.58, "asymmetry": 0.95}, "C4": {"Vzz_1e21_V_per_m2": 1.92, "asymmetry": 0.31}, "C5": {"Vzz_1e21_V_per_m2": 2.92, "asymmetry": 0.13}, "C6": {"Vzz_1e21_V_per_m2": -3.69, "asymmetry": 0.14}, "C7": {"Vzz_1e21_V_per_m2": 2.11, "asymmetry": 0.27}, "C8": {"Vzz_1e21_V_per_m2": 4.92, "asymmetry": 0.13}, "C9": {"Vzz_1e21_V_per_m2": 3.41, "asymmetry": 0.32}, "C10": {"Vzz_1e21_V_per_m2": 3.3, "asymmetry": 0.67}, "C11": {"Vzz_1e21_V_per_m2": -1.58, "asymmetry": 0.09}, "C12": {"Vzz_1e21_V_per_m2": -1.45, "asymmetry": 0.07}, "O1": {"Vzz_1e21_V_per_m2": -15.6, "asymmetry": 0.48, "isotope": "17O", "quadrupole_coupling_size_MHz": 9.67, "highest_NQR_line_MHz": 2.79}, "O2": {"Vzz_1e21_V_per_m2": 16.8, "asymmetry": 0.79, "isotope": "17O", "quadrupole_coupling_size_MHz": 10.4, "highest_NQR_line_MHz": 2.85}, "O3": {"Vzz_1e21_V_per_m2": -10.1, "asymmetry": 0.93, "isotope": "17O", "quadrupole_coupling_size_MHz": 6.27, "highest_NQR_line_MHz": 1.68}, "O4": {"Vzz_1e21_V_per_m2": 12.5, "asymmetry": 0.24, "isotope": "17O", "quadrupole_coupling_size_MHz": 7.74, "highest_NQR_line_MHz": 2.3}, "O5": {"Vzz_1e21_V_per_m2": 9.41, "asymmetry": 0.86, "isotope": "17O", "quadrupole_coupling_size_MHz": 5.82, "highest_NQR_line_MHz": 1.58}, "O6": {"Vzz_1e21_V_per_m2": -12.8, "asymmetry": 0.34, "isotope": "17O", "quadrupole_coupling_size_MHz": 7.93, "highest_NQR_line_MHz": 2.33}}}, "ground_state": {"method": "r²SCAN+rVV10", "program": "dft", "energy_above_hull_meV_per_atom": 211, "magnetic_order": "antiferromagnetic"}, "notes_on_the_results": {"notes": ["By Löwdin's projections, Cu's d orbitals hold 9.30 electrons, and dxy + dx²−y² − (dxz + dyz)/2 − dz² is −0.59, with z along the axis of Vzz. These counts move charge from anions to cations, so they compare only between sites with like neighbours, and to about 0.03 electron. A positive imbalance makes Vzz more positive, but uneven p orbitals, which aren't counted, often outweigh it.", "Where the asymmetry is near 1, Vzz's sign and axis say little.", "The remaining notes are on the crystal's structure and ground state.", "Its volume ends 5% smaller than in the measured structure from which it began. The calculation leaves out thermal and zero-point expansion."]}, "run_times": {"this_property": ["r²SCAN+rVV10 single point with electric field gradients (62 atoms, 72 k-points, spin-polarised): 2.6 min on 16 vCPUs (AMD EPYC).", "r²SCAN+rVV10 single point (62 atoms, 72 k-points, spin-polarised): 3.6 min on 16 vCPUs (AMD EPYC).", "Together these used 99 vCPU-minutes."]}}